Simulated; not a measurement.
{"formula": "C24H28N4O14", "space_group": "P1", "property": "refractive index and optical absorption", "method": {"name": "r²SCAN+rVV10 by independent particles, moved to HSE06's gap, without excitons, local fields, phonons or spin–orbit coupling", "program": "dft", "known_error": "In our tests on three crystals of molecules or rare-gas atoms the refractive index was 6 to 9% too high, partly because their relaxed cells are denser than the measured ones."}, "notes": ["Local fields, which are strong in a molecule or a molecular ion, would lower the index most along its bonds, and can halve the birefringence, though they hardly changed a carbonate's.", "The onsets rest on HSE06's gap, which is too narrow in such crystals, and leave out excitons, which lower a real edge and so take back much of that error, or reverse it. In our two tests, that gap lay 0.3 and 0.4 eV above the measured edge of absorption."], "caution": "The crystal's structure or ground state is in some doubt; see the notes after the results.", "values": {"refractive_index_at_long_wavelengths": 1.74, "electronic_permittivity": 3.02, "refractive_index_at_589_nm": 1.79, "refractive_index_at_589_nm_by_polarisation": {"at 28° from b": 1.56, "at 37° from c": 1.82, "at 48° from a": 1.96}, "birefringence_at_long_wavelengths": 0.36, "birefringence_at_589_nm": 0.405, "abbe_number": null, "onset_of_direct_absorption_at_1_per_μm_eV": 2.74, "onset_above_band_gap_eV": 0.12, "onset_of_direct_absorption_at_10_per_μm_eV": 4.49, "direct_absorption_at_589_nm_per_μm": 0, "efficiency_of_an_ideal_solar_cell_0.5_μm_thick_by_direct_absorption_percent": 3.8}, "structure": {"cell": {"a": 5.042, "b": 7.052, "c": 17.073, "alpha": 94.23, "beta": 94.13, "gamma": 96.7}, "sites": [["C", "1a", 0, 0, 0], ["C", "1a", 0.0061, 0.5248, 0.9023], ["C", "1a", 0.0138, 0.9219, 0.1298], ["C", "1a", 0.0489, 0.5236, 0.9833], ["C", "1a", 0.1478, 0.0363, 0.0701], ["C", "1a", 0.1808, 0.4296, 0.3499], ["C", "1a", 0.1953, 0.2346, 0.4689], ["C", "1a", 0.2698, 0.777, 0.5582], ["C", "1a", 0.3129, 0.7876, 0.6396], ["C", "1a", 0.332, 0.3011, 0.5398], ["C", "1a", 0.3447, 0.506, 0.2853], ["C", "1a", 0.3477, 0.3214, 0.4052], ["C", "1a", 0.4629, 0.8669, 0.5156], ["C", "1a", 0.5487, 0.8867, 0.6769], ["C", "1a", 0.5666, 0.4217, 0.5261], ["C", "1a", 0.5815, 0.3387, 0.9097], ["C", "1a", 0.6135, 0.9004, 0.7636], ["C", "1a", 0.7008, 0.4269, 0.7782], ["C", "1a", 0.734, 0.9752, 0.6311], ["C", "1a", 0.7583, 0.8803, 0.0121], ["C", "1a", 0.7672, 0.4317, 0.8645], ["C", "1a", 0.7753, 0.905, 0.2529], ["C", "1a", 0.8529, 0.4273, 0.0235], ["C", "1a", 0.9517, 0.0355, 0.2046], ["H", "1a", 0.0175, 0.3229, 0.3228], ["H", "1a", 0.0941, 0.4321, 0.7529], ["H", "1a", 0.0541, 0.4395, 0.2041], ["H", "1a", 0.1446, 0.0848, 0.2381], ["H", "1a", 0.1286, 0.8064, 0.147], ["H", "1a", 0.1565, 0.5992, 0.8695], ["H", "1a", 0.0915, 0.6963, 0.5283], ["H", "1a", 0.1636, 0.7161, 0.6736], ["H", "1a", 0.2309, 0.5973, 0.0143], ["H", "1a", 0.2189, 0.8912, 0.7877], ["H", "1a", 0.3712, 0.3269, 0.6553], ["H", "1a", 0.4513, 0.2213, 0.0413], ["H", "1a", 0.4323, 0.2099, 0.3701], ["H", "1a", 0.3943, 0.2629, 0.8828], ["H", "1a", 0.4764, 0.4005, 0.2663], ["H", "1a", 0.4441, 0.863, 0.4518], ["H", "1a", 0.4553, 0.8886, 0.8687], ["H", "1a", 0.4702, 0.6372, 0.309], ["H", "1a", 0.5987, 0.8406, 0.2151], ["H", "1a", 0.6563, 0.166, 0.1612], ["H", "1a", 0.8209, 0.0358, 0.361], ["H", "1a", 0.8571, 0.4416, 0.6725], ["H", "1a", 0.8881, 0.7893, 0.2708], ["H", "1a", 0.8782, 0.4211, 0.0867], ["H", "1a", 0.9201, 0.0577, 0.6551], ["H", "1a", 0.8308, 0.0356, 0.5164], ["H", "1a", 0.9047, 0.5328, 0.4089], ["H", "1a", 0.9446, 0.0013, 0.886], ["O", "1a", 0.0574, 0.071, 0.9314], ["O", "1a", 0.0725, 0.5832, 0.3893], ["O", "1a", 0.1803, 0.5532, 0.2202], ["O", "1a", 0.2648, 0.2476, 0.6112], ["O", "1a", 0.372, 0.151, 0.0892], ["O", "1a", 0.4616, 0.4119, 0.7509], ["O", "1a", 0.5651, 0.8226, 0.9654], ["O", "1a", 0.5715, 0.4454, 0.4469], ["O", "1a", 0.6793, 1.0041, 0.318], ["O", "1a", 0.7501, 0.5018, 0.5728], ["O", "1a", 0.765, 0.8326, 0.0879], ["O", "1a", 0.8352, 0.2028, 0.1875], ["O", "1a", 0.853, 0.9216, 0.7907], ["O", "1a", 0.9826, 0.1161, 0.4532], ["N", "1a", 0.4117, 0.8897, 0.8092], ["N", "1a", 0.6244, 0.3354, 0.9874], ["N", "1a", 0.6866, 0.9636, 0.5529], ["N", "1a", 0.9018, 0.4377, 0.7319]], "relaxed_in": "r²SCAN+rVV10", "starting_structure": "a measured one from the Crystallography Open Database"}, "ground_state": {"method": "r²SCAN+rVV10", "program": "dft", "energy_above_hull_meV_per_atom": 219, "magnetic_order": "none"}, "notes_on_the_results": {"notes": ["Every transition is moved up by 0.89 eV, which makes the least direct gap 2.73 eV, as in HSE06. The band gap in HSE06 is 2.62 eV, and without phonons nothing is absorbed between the two.", "The transition across r²SCAN+rVV10's least direct gap, at Γ, is weak: its Kane energy 2|p|²/m is 0.02 eV, as a mean over polarisations. The first transition at that point whose mean Kane energy is 1 eV or more lies 2.21 eV higher.", "Some polarisation reaches 1 per μm at 2.73 eV, and each has done so by 3.19 eV. But they don't all reach it at once until 4.21 eV.", "Up to 10 eV, the mean ε₂, smoothed by 0.1 eV, has 6 peaks, of which the lowest in energy and the most prominent are 0.43 at 3.3 eV, 2.6 at 4.7 eV, 2.3 at 6.4 eV and 1.9 at 8.1 eV.", "The mean index rises by 0.0478 from 656 to 486 nm, for an Abbe number of 16.5, which doesn't count, since the crystal absorbs at or near those wavelengths.", "Sunlight (AM1.5G) offers 4.9 mA/cm² above the band gap of 2.62 eV, of which a film 500 nm thick on a mirror, with no reflection at its front, absorbs 1.8 by direct transitions. With only the radiative loss of a perfect absorber with that gap, a film's efficiency would be 3.8%.", "The remaining notes are on the crystal's structure and ground state.", "In our tests on crystals of molecules, so narrow a gap in r²SCAN+rVV10 was typically 25 to 40% narrower than HSE06's, which may itself be too narrow."]}, "run_times": {"this_property": ["HSE06 single point with band energies (70 atoms, 18 k-points, bands at 6 k-points): 44 s on 32 vCPUs (AMD EPYC).", "r²SCAN+rVV10 single point with independent-particle optics (70 atoms, 32 k-points, 269 bands, k·p interpolation between the k-points): 52 s on 16 vCPUs (AMD EPYC).", "r²SCAN+rVV10 single point with independent-particle optics (70 atoms, 32 k-points, 1 k-point for the optics, 88 empty bands): 58 s on 16 vCPUs (AMD EPYC).", "Together these used 53 vCPU-minutes."]}}